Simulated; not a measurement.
{"formula": "Mg2Pd5Sb", "space_group": "Pbam", "property": "Bader charges", "method": {"name": "r²SCAN, with Bader's analysis of the density", "program": "our DFT code", "known_error": "In our tests on over 100 crystals, our DFT code's and VASP's mean charges of an element differed by 0.01 e in the median, and by about 0.3 e at most, in perchlorates, where our DFT code's match a calculation with all the electrons."}, "notes": ["Sites are numbered by element in the order of the structure's list, and are given only where an element's atoms differ by 0.05 e or more.", "A Bader charge is not an oxidation state: in a salt it's usually smaller, and in an alloy it also counts how the atoms share the space.", "Our own script averages the atoms' charges, and gives any maximum of the density on a bond between two like atoms of a non-metal or metalloid to those atoms.", "Electrons between the atoms, as in an electride, count as an atom's unless the density has a maximum there.", "The values leave out spin–orbit coupling."], "structure": {"cell": {"a": 5.555, "b": 10.901, "c": 4.213}, "sites": [["Mg", "4g", 0.1757, 0.1433, 0], ["Pd", "2b", 0, 0, 0.5], ["Pd", "4g", 0.1982, 0.3891, 0], ["Pd", "4h", 0.0694, 0.7442, 0.5], ["Sb", "2d", 0, 0.5, 0.5]], "relaxed_in": "r²SCAN", "starting_structure": "a calculated one from the Alexandria database"}, "values": {"mean_charges_e": {"Mg": 1.61, "Pd": -0.71, "Sb": 0.31}, "charges_of_unlike_sites_e": {"Pd1": -0.7, "Pd2": -0.74, "Pd3": -0.68}, "mean_basin_volumes_Å3": {"Mg": 5.5, "Pd": 19.6, "Sb": 18.8}}, "ground_state": {"method": "r²SCAN", "program": "our DFT code", "energy_above_hull_meV_per_atom": 0, "magnetic_order": "none"}, "run_times": {"this_property": ["Our DFT code, r²SCAN single point with Bader charges (16 atoms, 378 k-points): 23 s on 16 vCPUs (Intel Xeon)."]}}